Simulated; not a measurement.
{"formula": "Ca2HfO4", "space_group": "Pbam", "property": "vacancy", "of": {"defect": "Hf vacancy", "charge": 0}, "method": {"name": "r²SCAN supercell, relaxed in a fixed cell", "program": "dft", "known_error": "In 25 pure metals the vacancy's energy was 0.3 eV from the measured one on average and up to 1.1 eV off, and five vacancies other than O's in compounds with a gap were 0.2 to 1.1 eV too low; no alloy or metallic compound was checked, and of magnetic compounds only two oxides, whose O vacancies were 0.3 and 0.9 eV too high."}, "notes": ["Those differ slightly, which adds to the error of any difference between the runs, and can by itself fail a check.", "It is in a supercell of 84 atoms that repeats every 11.3 Å.", "In the compound the chemical potential of Hf is at most its element's, and wherever it is lower, the vacancy costs less by as much.", "Only the neutral defect was calculated, though in a crystal with a gap a charged one may cost less.", "The values leave out spin–orbit coupling.", "The remaining notes are on the crystal's structure and ground state.", "The gap in r²SCAN is typically 20 to 30% too narrow, by our tests."], "caution": "Some of these results are doubtful; see the notes after them.", "structure": {"cell": {"a": 5.709, "b": 9.847, "c": 3.263}, "sites": [["Ca", "4g", 0.0668, 0.3195, 0], ["Hf", "2b", 0, 0, 0.5], ["O", "4g", 0.2278, 0.0444, 0], ["O", "4h", 0.1378, 0.8065, 0.5]], "relaxed_in": "r²SCAN", "starting_structure": "a calculated one from the Materials Project"}, "values": {"formation_energy_with_its_atom_put_in_its_element_eV": 16.37, "the_same_with_no_atom_moved_eV": 17.78, "element_as": "hcp Hf (space group P6_3/mmc)", "change_of_net_moment_muB": 2.0}, "ground_state": {"method": "r²SCAN", "program": "dft", "energy_above_hull_meV_per_atom": 3, "magnetic_order": "none"}, "notes_on_the_results": {"notes": ["Relaxing moves the nearest atoms: 6 O by between 0.79 Å inwards and 0.45 Å outwards. That counts only the distance from the site, and the whole move is up to 1.52 Å. The distances that shorten by 0.4 Å or more, to under 3.6 Å, are 1 O–O from 2.90 to 1.37 Å, 1 Hf–O from 3.86 to 3.15 Å, 1 Ca–O from 4.71 to 3.40 Å, 1 Ca–O from 4.02 to 3.58 Å, 1 O–O from 4.12 to 3.35 Å and 1 O–O from 4.24 to 3.50 Å.", "The crystal's gap in r²SCAN is 4.37 eV, and the vacancy leaves 2.0 empty states in it, about 1.1 eV above the valence band. Its filled levels lie up to about 0.2 eV above the valence band.", "Many real oxides, nitrides and halides trap a hole on one or two anions beside a cation's vacancy, and a functional without exact exchange tends to spread it. So such a vacancy's empty levels may lie much deeper in the gap, and nothing here shows that it is a shallow acceptor.", "A learned potential (PET-OMat) gave DFT its first guess. It also pushed the atoms around this vacancy to look for other minima, and the lowest that it reached in that way led DFT to the form that counts. Such a search can miss a still lower one. Eight further starting structures for DFT had a new bond or two between the vacancy's anions, or one anion moved into the empty site. Those gave no clearly lower form. Also relaxed: the same site from a starting structure with an anion in the empty site, 0.11 eV higher (its largest move is O's 2.08 Å, its shortest new contact is O–O at 1.47 Å and its highest filled level lies about 0.8 eV above the valence band); the same site from a starting structure with bonded anions, 0.13 eV higher (its largest move is O's 1.96 Å, its shortest new contact is O–O at 1.47 Å and its highest filled level lies about 0.9 eV above the valence band); the same site from a starting structure with bonded anions, 0.15 eV higher (its largest move is O's 0.93 Å and its shortest new contact is O–O at 1.34 Å); the same site from its first guess, 0.38 eV higher; the same site from a starting structure with bonded anions, 0.80 eV higher; the same site from a starting structure with bonded anions, 0.85 eV higher; the same site from a starting structure with bonded anions, 1.26 eV higher; the same site from a starting structure with bonded anions, 3.08 eV higher.", "The remaining notes are on the crystal's structure and ground state.", "Learned potentials relaxed some other structures of this formula and put them higher, and DFT didn't calculate them, so one may still be lower."]}, "run_times": {"this_property": ["The learned potential PET-OMat, relaxations of a supercell with a vacancy (83 atoms, 1 defect position): 50 s on 16 vCPUs (AMD EPYC).", "r²SCAN relaxation in a fixed cell, 19 runs (9 k-points): from 37 s (83 atoms, 5 steps) to 3.2 min (83 atoms, spin-polarised, 8 steps) on 16 vCPUs (AMD EPYC), summing to 35 min.", "r²SCAN single point, 26 runs (83 atoms): from 37 s (9 k-points, spin-polarised) to 2.2 min (16 k-points, spin-polarised) on 16 vCPUs (AMD EPYC), summing to 31 min.", "r²SCAN single point, 2 runs (14 atoms): 10 s (96 k-points) and 25 s (54 k-points) on 4 vCPUs (AMD EPYC).", "r²SCAN single point (83 atoms, 9 k-points, spin-polarised): 4.4 min on 16 vCPUs (AMD EPYC).", "Together these used 19 vCPU-hours.", "Its runs, timed or not, include those on the perfect crystal, but not any shared ones behind its element's energy."]}}